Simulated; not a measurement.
{"formula": "Bi2CuScS5", "space_group": "Cmc2_1", "property": "piezoelectric response", "method": {"name": "r²SCAN, from the Berry phases and stresses of strained cells, the Born charges and the vibrations at Γ, at 0 K", "program": "dft", "known_error": "In our tests of r²SCAN on three crystals like wurtzite, d₃₃ was 2 to 20% from the measured one, and a soft crystal's coefficients, or those whose electrons' and atoms' parts largely cancel, can be much further off."}, "notes": ["The coefficients are the independent ones of one domain, in Voigt's notation, with x along a and y in the plane of a and b. e is for a held strain, and d for a free crystal. Both change sign in the inverted crystal.", "The values leave out spin–orbit coupling.", "The remaining notes are on the crystal's structure and ground state.", "r²SCAN puts Cu's and Ag's filled d levels too high, so such a compound's gap is typically 0.6 to 1.1 eV too narrow, and can close.", "With spin–orbit coupling a gap in r²SCAN is usually too narrow, so it needn't be nearer the real one than the gap without."], "structure": {"cell": {"a": 3.858, "b": 18.015, "c": 11.898}, "sites": [["Bi", "4a", 0, 0.092, 0], ["Bi", "4a", 0, 0.1474, 0.4049], ["Cu", "4a", 0, 0.4264, 0.1854], ["Sc", "4a", 0, 0.1989, 0.7363], ["S", "4a", 0, 0.0593, 0.7858], ["S", "4a", 0, 0.2911, 0.389], ["S", "4a", 0, 0.3099, 0.0961], ["S", "4a", 0, 0.3462, 0.7497], ["S", "4a", 0, 0.4934, 0.0234]], "relaxed_in": "r²SCAN", "starting_structure": "a calculated one from the Alexandria database"}, "values": {"largest_longitudinal_e_C_per_m2": 1.61, "largest_longitudinal_d_pC_per_N": 30.5, "largest_shear_d_pC_per_N": 60.5, "size_of_hydrostatic_d_pC_per_N": 8.9, "largest_longitudinal_g_mV_m_per_N": 141, "largest_thickness_coupling_k2_percent": 15.2, "largest_shear_thickness_coupling_k2_percent": 21.2, "largest_clamped_film_e31f_C_per_m2": 0.91, "largest_harvesting_figure_GPa": 2.9, "e_C_per_m2": {"e15": -1.5, "e24": -0.1, "e31": -0.35, "e32": 0.06, "e33": -1.19}, "d_pC_per_N": {"d15": -60.5, "d24": -3.8, "d31": 0.3, "d32": 16.2, "d33": -25.4}, "elastic_constants_GPa": {"C11": 113, "C12": 10.8, "C13": 22.2, "C22": 24.1, "C23": 13.0, "C33": 55.6, "C44": 26.5, "C55": 24.7, "C66": 15.3}}, "ground_state": {"method": "r²SCAN", "program": "dft", "energy_above_hull_meV_per_atom": 21, "magnetic_order": "none"}, "notes_on_the_results": {"notes": ["The longitudinal e is largest in size along (x, y, z) = (0.69, 0.00, 0.72), at −1.61 C/m². Of that, +0.17 comes from the electrons with the atoms held, and −1.78 from the atoms' shifts.", "A plate's most nearly longitudinal thickness vibration has a coupling k² of up to 15.2%, with the plate's normal along (x, y, z) = (0.30, 0.00, 0.95). Along it, the static permittivity with the cell held is 18.8, and the stiffness against stretching is 59 GPa. A shear thickness vibration's k² is up to 21.2%, with the normal along a. Its motion is along (x, y, z) = (0.00, 0.00, 1.00), with an e of 1.50 C/m² in size and a stiffness at zero field of 24.7 GPa. The static permittivity along that normal is 37.9.", "In a film that its substrate holds in the plane, the transverse coefficient e₃₁,f, which is the charge on its faces for a stretch in the plane, is up to 0.91 C/m² in size, with the film's normal along (x, y, z) = (0.74, 0.00, 0.67). With that normal, e₃₁,f is +0.91 C/m² for a stretch along (x, y, z) = (−0.67, 0.00, 0.74), against +0.36 for one across that. Of the +0.91, −0.12 comes from the electrons with the atoms held, and +1.03 from the atoms' shifts, to which the vibration at 60 cm⁻¹ (33% Cu, 32% Bi, 24% S and 11% Sc, by kinetic energy) gives +0.84. The harvesting figure e₃₁,f²/ε is up to 2.9 GPa, with the normal along (x, y, z) = (0.68, 0.00, 0.73), where e₃₁,f is 0.90 C/m² in size and the film's relative permittivity is 31.4.", "In size, the largest longitudinal d is 30.5 pC/N, along (x, y, z) = (0.65, 0.00, 0.76). The largest voltage coefficient g of a plate with electrodes on its faces, which is d over the free crystal's permittivity, both along its normal, is 141 mV m/N, along c. The largest shear coefficient of any cut is 60.5 pC/N in size, with the field along a, and the shear in a plane that contains the field. The hydrostatic coefficient, which is the polarisation that an equal pressure on all sides gives, is 8.9 pC/N in size. For a field along the polar axis, in whichever sense gives the larger result, the least of the three principal strain coefficients is −16.2 pC/N."]}, "run_times": {"this_property": ["r²SCAN DFPT Γ-point phonons, permittivity and Born charges with their ground state (18 atoms, 81 k-points, further k-points of its own for the field's response): 4.8 min on 16 vCPUs (Intel Xeon).", "r²SCAN single point with Berry-phase polarisation, 7 runs (18 atoms, 243 k-points): 16 to 61 s each on 16 vCPUs, summing to 5.2 min.", "Together these used 2.7 vCPU-hours."]}}